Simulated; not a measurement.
{"formula": "Ba5IrIn", "space_group": "C2/c", "property": "Mössbauer parameters", "of": {"nucleus": "193Ir"}, "method": {"name": "r²SCAN", "program": "dft", "known_error": "These runs use the DFT code's usual PAW data, as the ground state did."}, "notes": ["The hyperfine field rests on the calculated magnetic order, leaves out its orbital and dipolar parts, which can be as large, and isn't given as a value. It has hardly been tested at this nucleus, and may be several times off.", "Spin–orbit coupling is left out, which can move the gradients at and beside Ir and In. In our tests it moved some heavy elements' by next to nothing, and Bi's in Bi₂Se₃ by over half.", "The gradients are those of the magnetic state, whose order, uneven filling of the orbitals or slight distortion can give a site a gradient or an asymmetry that the structure's symmetry forbids.", "The remaining notes are on the crystal's structure and ground state.", "r²SCAN can give a metal moments that are too large, or that the real one lacks, and can choose the wrong order."], "structure": {"cell": {"a": 9.634, "b": 13.455, "c": 10.885, "beta": 105.84}, "sites": [["Ba", "4e", 0, 0.0999, 0.25], ["Ba", "8f", 0.1261, 0.191, 0.6159], ["Ba", "8f", 0.1866, 0.4307, 0.9698], ["Ir", "4a", 0, 0, 0], ["In", "4e", 0, 0.3727, 0.25]], "relaxed_in": "r²SCAN", "starting_structure": "a calculated one from the Alexandria database"}, "values": {"sites": {"Ir": {"isomer_shift_mm_per_s": 3.21, "quadrupole_splitting_mm_per_s": -1.57, "Vzz_1e21_V_per_m2": -9.75, "asymmetry": 0.53, "Vzz_axis": "at 79° to its shortest bond (to Ba)", "contact_hyperfine_field_T": null}}}, "ground_state": {"method": "r²SCAN", "program": "dft", "energy_above_hull_meV_per_atom": 51, "magnetic_order": "antiferromagnetic"}, "notes_on_the_results": {"notes": ["The parameters are for atoms at rest. Velocities are for the γ ray of 73 keV. The splitting has the sign of eQVzz, for the ground level's tabulated quadrupole moment Q of +751 mb (Stone, IAEA, INDC(NDS)-0833, 2021).", "At Ir the calculation gives a contact hyperfine field of size 7.3 T.", "The isomer shift is against Ir metal, from the density at the nucleus by a straight line that is fitted to the measured shifts of 7 sites. So few sites make the known error itself unsure, and five of them are complex ions, which we calculated in salts of our own choice."]}, "run_times": {"this_property": ["r²SCAN single point with electric field gradients (28 atoms, 90 k-points, spin-polarised): 3.6 min on 16 vCPUs (Intel Xeon).", "r²SCAN single point with electric field gradients on a coarser k-mesh as a check (28 atoms, 40 k-points, spin-polarised): 1.8 min on 16 vCPUs (Intel Xeon).", "Together these used 86 vCPU-minutes."]}}